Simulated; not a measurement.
{"formula": "V2O(PO4)", "space_group": "I4_1/amd", "property": "magnetic ground state among collinear orders", "method": {"name": "r²SCAN+U (U = 1 eV on V)", "program": "dft", "known_error": "On oxides and halides with a U in our tests, it told rightly whether a magnet has a net moment or is an antiferromagnet in 158 of 184, missed measured ordered moments by 0.3 μB on average, and gave an order to 10 of 11 that really have none."}, "notes": ["The moments are spins alone, and a site's is that within a sphere whose radius is about 0.4 of its atom's shortest bond.", "A label such as O1 counts that element's sites, in the structure's order.", "The polarisation is averaged over about 0.1 eV."], "caution": "Some of these results are doubtful; see the notes after them.", "structure": {"origin_choice": 2, "cell": {"a": 5.402, "c": 12.373}, "sites": [["V", "8c", 0, 0, 0], ["P", "4b", 0, 0.25, 0.375], ["O", "4a", 0, 0.75, 0.125], ["O", "16h", 0, 0.0118, 0.3076]], "relaxed_in": "r²SCAN+U (U = 1 eV on V)", "starting_structure": "a calculated one from the Materials Project"}, "values": {"magnetic_order": "ferromagnetic", "kind_of_order_is_decided_in_this_method": true, "net_moment_μB_per_formula_unit": 5.0, "magnetisation_T": 0.65, "site_moments_μB": {"V": 1.92, "O1": -0.03}, "spin_polarisation_at_fermi_level_percent": 100, "whole_band_gap_of_the_insulating_spin_eV": 4.1, "list_of_orders": [{"order": "parallel spins", "energy_meV_per_magnetic_atom": 0}, {"order": "spins opposed in none of the V–V pairs at 2.70 Å, half at 3.64 Å and all at 6.75 Å", "energy_meV_per_magnetic_atom": 14.1}, {"order": "spins opposed in none of the V–V pairs at 2.70 Å, all at 3.64 Å and none at 6.75 Å", "energy_meV_per_magnetic_atom": 21}, {"order": "spins opposed in half of the V–V pairs at 2.70 Å, 1/4 at 3.64 Å and half at 6.75 Å", "energy_meV_per_magnetic_atom": 32}, {"order": "spins opposed in all of the V–V pairs at 2.70 Å, half at 3.64 Å and all at 6.75 Å", "energy_meV_per_magnetic_atom": 38}]}, "measured": ["Measured on V2PO5 (C2/c): ordered moment 1.4 μB (single crystal, for V, 4 K, single-crystal neutron diffraction).", "Measured on VP0.5O2.5 (alloy, C2/c): saturation moment per atom 0.0675 μB (2 K, magnetisation).", "Measured on VP0.5O2.5 (alloy, C2/c): saturation moment per atom 0.0775 μB (2 K, magnetisation)."], "ground_state": {"method": "r²SCAN+U", "program": "dft", "energy_above_hull_meV_per_atom": 0}, "notes_on_the_results": {"notes": ["By their coarse meshes of k-points, the list's energies can be several meV off.", "This is the lowest state found from eight collinear starts. The list's distances and energies, per V, are from rougher runs with fewer k-points, on the structure relaxed from parallel spins. The list leaves out further states, from +34 up.", "The electrons with a U may settle in several states, and this is the lowest that a search found in this cell.", "It is a half-metal, with its gap in the minority spin.", "The crystal comes out as a metal with its U, which suits insulators: a U favours moments, and an order of charges or orbitals that would open a gap can be missed."]}}